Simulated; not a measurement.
{"formula": "Zr5Sb3S", "space_group": "P6_3/mcm", "property": "dilute substitutional solute", "of": {"solute": "Sr"}, "method": {"name": "r²SCAN supercell, relaxed in a fixed cell and corrected for its strain", "program": "dft", "known_error": "In pure non-magnetic metals, plain r²SCAN missed 22 measured heats of solution by 0.13 eV on average and up to 0.5, 32 changes of volume by 0.6 Å³ and up to 3.8, with transition metals' the worst, and 18 bindings with a vacancy by 0.07 eV and up to 0.2, and all three heats at saturation were 0.3 to 0.7 eV too high; no compound was checked."}, "notes": ["One atom of Sr took the place of one of Zr or Sb or S in a supercell of 54 atoms that repeats every 10.4 Å, and the atoms were relaxed in the fixed cell. Each of four unlike sites was calculated.", "An element's sites are numbered in the order in which the structure lists them.", "The values leave out spin–orbit coupling."], "caution": "Some of these results are doubtful; see the notes after them.", "structure": {"cell": {"a": 8.463, "c": 6.089}, "sites": [["Zr", "4d", "1/3", "2/3", 0], ["Zr", "6g", 0.2507, 0, 0.25], ["Sb", "6g", 0.6022, 0, 0.25], ["S", "2b", 0, 0, 0]], "relaxed_in": "r²SCAN", "starting_structure": "a calculated one from the Materials Project"}, "values": {"replaces": "Zr", "site": ["Zr", "6g", 0.2507, 0, 0.25], "heat_of_solution_from_its_element_eV": -0.53, "chemical_potential_of_the_replaced_atom_for_that_heat_from_its_element_eV": -0.96, "heat_of_solution_at_saturation_eV": 1.59, "change_of_volume_Å3_per_solute_atom": 14.0}, "ground_state": {"method": "r²SCAN", "program": "dft", "energy_above_hull_meV_per_atom": 0, "magnetic_order": "none"}, "notes_on_the_results": {"notes": ["Its heat of solution on Zr2 is −0.53 eV, counted from fcc Sr (space group Fm-3m, ferromagnetic in r²SCAN, unlike the real metal; the moments lower that metal by about 8 meV per Sr atom), so dissolving it gives off heat. That is for the growth of the host that favours the solute most, with a chemical potential, counted from the element at 0 K, of −0.96 eV for Zr, in equilibrium with solid ZrS (structure by analogy) and solid ZrSb from the Materials Project. The heat would be 0.30 eV on Zr1, 3.35 eV on Sb and 3.79 eV on S, in the growth that favours each. So those differences needn't be site preferences. The Sr prefers the site of Zr2 to that of Sb by 4.19 eV where the host is grown poorest in Zr, and the site of Zr2 to that of Sb by 3.65 eV where it is poorest in Sb or S. At saturation the heat on Zr2 is 1.59 eV, with chemical potentials, counted from the elements at 0 K, of −2.07 eV for Sr and −0.91 eV for Zr, in equilibrium with solid Zr₁₀Sb₇ from our own calculations, solid ZrSb from the Materials Project and solid SrS from the Materials Project. That heat depends on how stable solid Zr₁₀Sb₇ really is, for which only a predicted structure was used. The higher the heat at saturation, the less dissolves.", "With the Sr on Zr2, relaxing moves the nearest atoms: 2 S by 0.15 Å outwards; 3 Sb by 0.07 Å outwards. The Sr stays on the site, and as nearest neighbours has 2 S at 2.77 Å and 3 Sb at 3.02 to 3.05 Å. By the cell's stress and the host's bulk modulus, each atom of Sr would swell the crystal by 14.0 Å³, or 67% of a mean atom's volume. For the fixed cell's strain, 0.04 eV has been taken off its energy there. For a large misfit, larger cells changed the heats by up to 0.2 eV in our three tests, and may change them by more. This state has no moments, and no run started with one on the solute.", "On Zr1 the Sr would change the volume by +14.2 Å³, and has 6 Sb at 3.08 Å and 8 Zr at 3.19 to 3.64 Å. On Sb it would change the volume by +11.9 Å³, and has 9 Zr at 2.96 to 3.43 Å, 2 S at 3.23 to 3.35 Å and 2 Sb at 3.38 to 3.43 Å. On S it would change the volume by +19.9 Å³, ends 0.76 Å off the site, and has 5 Zr at 2.74 to 3.19 Å, 2 S at 3.01 to 3.10 Å and 1 Sb at 3.13 Å.", "No site between the atoms was calculated. Each cell was relaxed again after the Sr had been pushed 0.3 Å off its place, so that no symmetry could hold it. That lowered the cell's energy by 0.33 eV for the lone Sr on S, and the results above are for that form. A lower form may still have been missed. Zero-point motion and the entropy of vibrations are left out."]}, "run_times": {"this_property": ["Choice of a supercell: 3 s on 16 vCPUs (AMD EPYC).", "r²SCAN single point, 13 runs: from 18 s (18 atoms, 384 k-points) to 4.3 min (54 atoms, 128 k-points) on 16 vCPUs (AMD EPYC), summing to 20 min.", "r²SCAN relaxation in a fixed cell, 13 runs (54 atoms, 3×3×3 k-mesh): from 29 s (5 steps) to 3.5 min (12 steps) on 16 vCPUs, summing to 19 min.", "Together these used 11 vCPU-hours.", "Its runs, timed or not, include those on the perfect crystal, but not any shared ones behind its elements' energies and its competing phases."]}}